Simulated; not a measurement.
{"formula": "Pt5SiAs", "space_group": "P4/mmm", "property": "optical response and colour of a metal", "method": {"name": "r²SCAN", "program": "dft", "known_error": "In our tests on 21 metals, its reflectance near 633 nm missed the measured one by 4 percentage points in the median, but by 19 to 28 in copper, TiN and AuAl₂, and in an earlier test by 38 in VN."}, "notes": ["The spectrum is that of independent particles, without local fields or spin–orbit coupling. The free electrons' damping isn't calculated, but taken as 0.1 eV. The transitions between bands are smeared by 0.1 eV, and their lifetimes, which would smooth peaks and dips, are left out.", "A reflectance is a flat surface's at normal incidence, and the colour is that of its mirror reflection in daylight. They and ε are means over polarisations. The film is free-standing and has that mean ε, and the sunlight is AM1.5G. The sphere is far smaller than the wavelength, and a value for a range is a mean over photon energy.", "The lowest plasmon is taken as the first energy at which ε₁ rises through zero with an ε₂ under 2, or under 5 if that zero is sharp. The strongest peak of energy loss can lie far higher. Over 8 eV ε₁ often grazes zero, so the plasmon can be many eV wide, and another zero could have counted. Its energy hasn't been tested against measurement."], "structure": {"cell": {"a": 3.901, "c": 7.185}, "sites": [["Pt", "1a", 0, 0, 0], ["Pt", "4i", 0, 0.5, 0.2962], ["Si", "1b", 0, 0, 0.5], ["As", "1c", 0.5, 0.5, 0]], "relaxed_in": "r²SCAN", "starting_structure": "a calculated one from the Alexandria database"}, "values": {"unscreened_plasma_energy_of_free_electrons_eV": 3.63, "least_unscreened_plasma_energy_over_polarisations_eV": 3.25, "polarisation_of_plasmon_and_onset": "across c", "lowest_plasmon_eV": 17.32, "interband_onset_eV": null, "reflectance_percent": {"450 nm": 62, "550 nm": 67, "633 nm": 62, "650 nm": 63}, "permittivity_at_633_nm": {"ε1": 1.1, "ε2": 36}, "interband_ε2": {"0.5 eV": 57, "0.75 eV": 31, "1 eV": 46, "1.25 eV": 42, "1.5 eV": 43, "2 eV": 36, "3 eV": 17, "5 eV": 9.3}, "colour_CIELAB": {"L*": 85, "a*": -4, "b*": 3, "C*": 5}, "sunlight_absorbed_by_an_opaque_piece_percent": 37, "daylight_through_a_10_nm_film_percent": 12, "width_of_hyperbolic_range_eV": 0.0, "absorption_of_a_small_sphere_in_water_um2_per_um3": {"400 to 700 nm": 11, "700 to 1350 nm": 2.8}, "mean_interband_ε2_from_800_to_2500_nm": 42}, "ground_state": {"method": "r²SCAN", "program": "dft", "energy_above_hull_meV_per_atom": 166, "magnetic_order": "none"}, "notes_on_the_results": {"notes": ["The free electrons' plasma energy is 3.63 eV (3.8 across c and 3.3 along c). The plasmon is given for light polarised across c, where the crystal conducts best. That polarisation's ε₁ first rises through zero at 0.62 eV, but with an ε₂ of 43 that is too damped to count as a plasmon. The lowest zero that is sharp, or has little loss, is the plasmon at 17.32 eV.", "Up to 8 eV, the mean ε₂ of the transitions between bands has a local peak of 46 at 1.1 eV. For light polarised across c, the ε₂ of the transitions between bands is already over 1 at 0.3 eV, the lowest energy that is looked at, so no onset is given. A clear window, in which it stays under 1 just above the plasmon, is looked for only where the plasmon lies under 5 eV.", "The absorption of a small sphere of it in water has no strong, clear peak between 0.5 and 5 eV, but rises to 52 μm² per μm³ by 5 eV. The sphere's plasmon needs ε₁ near −3.5 and a small ε₂.", "From 1.68 eV to 1.95 eV, ε₁ is negative for one polarisation and positive for another, and that is the widest of several such stretches. But to count as hyperbolic it has to be larger in size than ε₂ in both, and no such range is 0.05 eV wide. Within that stretch it comes nearest at 1.74 eV, where ε is 4.1 + 44i across c and −3.7 + 41i along c."]}, "run_times": {"this_property": ["r²SCAN single point with independent-particle optics (7 atoms, 512 k-points, 115 bands, k·p interpolation between the k-points): 1.8 min on 4 vCPUs (Intel Xeon)."]}}